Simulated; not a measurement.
{"material": "amorphous La₀.₈Y₀.₂O₁.₂₉N₀.₁₄ on GaN", "family": "amorphous insulators on GaN and silicon carbide", "design": {"channel": "GaN", "host": "La", "guest": "Y", "share": 0.2, "nitrogen": 0.1}, "what": "one cell of amorphous La₀.₈Y₀.₂O₁.₂₉N₀.₁₄", "formula": "La32Y8N6O51", "method": "Quenched from the melt with the learned potential PET-MAD, which also gave the vibrations, and relaxed with its cell in r²SCAN (our DFT code). The gap with vibrations is from one snapshot, so its difference from the gap at rest is noisy. A gap is at Γ. It passes over one filled level for every 20 anions, and up to as many empty ones that are spread over fewer than ten atoms. The optical permittivity is from r²SCAN in VASP.", "check_against_measurements": {"summary": "Barriers for holes were compared with 18 photoemission values from three groups, mostly of simple oxides on GaN. A change of insulator within one group's values was 0.63 eV off, against 1.03 eV for predicting no change, but among the metal oxides alone it was hardly better than predicting no change. Barriers for electrons failed the same check (1.6 eV off, no better than no change), and oxynitrides, the interface's own dipole and the other properties are unchecked.", "properties": {"barrier for holes": {"bar": "missed, with an error in a change of 0.63 eV, where 0.5 was allowed and predicting no change gives 1.03", "least_change_taken_as_resolved": "0.65 eV"}}, "failed": {"barrier for electrons": "an error in a change of 1.63 eV, against a bar of 0.50 and 1.60 for predicting no change"}}, "known_limit": "Against 12 measured cases on GaN and SiC, ten of this method's conduction edges were within about 0.8 eV, as often high as low. MgO's was about 3 eV too low, and that of an oxide of Al and Ti 1.5 eV too high. So a change in the barrier for electrons between insulators was no better than predicting none.", "caveats": ["By our own rule, a cell is partly crystallised if its cations' strongest Bragg peak is over half a perfect crystal's. Glassy ones have 0.15 to 0.4 of it, and some lie between.", "The hybrid's gaps of these glasses can miss those of real films by about 2 eV either way. Silica's is 9.9 eV against a measured 8.9 (Afanas'ev and Stesmans, 2000), and MgO's barriers on GaN are 2.3 eV for holes and 0.1 for electrons, against a measured 1.2 and 2.8 (Supardan and colleagues, 2019)."], "quench_ps": 13.8, "partly_crystallised": false, "density_g_cm3": 5.996, "optical_permittivity_zz": 4.65, "gap_ev": {"r2scan": 2.916, "hse06": 3.723, "dielectric_dependent_pbe0": 4.186, "dielectric_dependent_pbe0_with_vibrations": 4.034}, "cations": {"La": {"anions_around": 6.156, "median_bond_angstrom": 2.489}, "Y": {"anions_around": 6.125, "median_bond_angstrom": 2.293}}, "largest_force_left_ev_angstrom": 0.057, "structure_from_learned_potential": {"lattice_angstrom": [[11.9, 0.0, 0.0], [0.0, 11.9, 0.0], [0.0, 0.0, 11.9]], "sites_fractional": [["O", 0.209, 0.4131, 0.1224], ["La", 0.6837, 0.1998, 0.1234], ["O", 0.5117, 0.0833, 0.7241], ["Y", 0.699, 0.6623, 0.4383], ["La", 0.1866, 0.2254, 0.7994], ["O", 0.5779, 0.1464, 0.2967], ["O", 0.9864, 0.4015, 0.2576], ["La", 0.1992, 0.703, 0.5842], ["O", 0.191, 0.4743, 0.4017], ["O", 0.1379, 0.7606, 0.8576], ["O", 0.4209, 0.8709, 0.9095], ["O", 0.8919, 0.8073, 0.0606], ["N", 0.6114, 0.9612, 0.093], ["O", 0.914, 0.3617, 0.5273], ["La", 0.3456, 0.5797, 0.3186], ["La", 0.1779, 0.3732, 0.5671], ["O", 0.823, 0.6043, 0.3199], ["O", 0.3518, 0.6382, 0.9401], ["La", 0.9695, 0.6746, 0.9204], ["Y", 0.1806, 0.3268, 0.2842], ["N", 0.3169, 0.7266, 0.4312], ["O", 0.3595, 0.7274, 0.1845], ["La", 0.479, 0.8086, 0.5048], ["La", 0.2619, 0.8055, 0.011], ["La", 0.762, 0.8912, 0.9526], ["O", 0.6364, 0.691, 0.9885], ["O", 0.5397, 0.5449, 0.4004], ["Y", 0.167, 0.0711, 0.5056], ["O", 0.0112, 0.0423, 0.6199], ["O", 0.7657, 0.8284, 0.533], ["O", 0.7828, 0.363, 0.8002], ["O", 0.8421, 0.3325, 0.0469], ["La", 0.5001, 0.0451, 0.954], ["La", 0.4964, 0.5032, 0.6158], ["O", 0.3825, 0.7737, 0.6766], ["Y", 0.4077, 0.1168, 0.2471], ["La", 0.4467, 0.1472, 0.536], ["O", 0.5485, 0.3172, 0.5569], ["O", 0.7776, 0.1454, 0.7157], ["La", 0.6171, 0.2693, 0.7579], ["La", 0.9742, 0.9861, 0.1557], ["O", 0.103, 0.2353, 0.4404], ["N", 0.2135, 0.0335, 0.8765], ["O", 0.0806, 0.9795, 0.3597], ["O", 0.5648, 0.9874, 0.501], ["La", 0.7898, 0.4676, 0.185], ["Y", 0.7698, 0.7159, 0.6902], ["O", 0.6546, 0.8484, 0.7834], ["N", 0.551, 0.4717, 0.8047], ["O", 0.0489, 0.7223, 0.4226], ["La", 0.6901, 0.9869, 0.6472], ["La", 0.8816, 0.2109, 0.893], ["La", 0.2088, 0.1345, 0.0524], ["O", 0.1825, 0.9006, 0.6203], ["N", 0.274, 0.1777, 0.622], ["La", 0.9506, 0.8912, 0.4755], ["O", 0.8235, 0.0781, 0.4658], ["La", 0.5636, 0.3494, 0.3508], ["La", 0.9234, 0.226, 0.3275], ["O", 0.2969, 0.3547, 0.8943], ["La", 0.3982, 0.3791, 0.0647], ["O", 0.072, 0.5339, 0.6261], ["La", 0.3338, 0.9574, 0.737], ["La", 0.2369, 0.8713, 0.301], ["O", 0.8274, 0.591, 0.8144], ["La", 0.6939, 0.4951, 0.9271], ["La", 0.7001, 0.9817, 0.3347], ["Y", 0.9074, 0.1906, 0.598], ["La", 0.5044, 0.71, 0.8293], ["La", 0.9726, 0.5277, 0.4401], ["La", 0.2383, 0.5315, 0.8348], ["O", 0.0123, 0.2853, 0.7256], ["O", 0.604, 0.7922, 0.3351], ["O", 0.8731, 0.8771, 0.2929], ["O", 0.9346, 0.5664, 0.0864], ["La", 0.9631, 0.7134, 0.2206], ["O", 0.7504, 0.3169, 0.293], ["O", 0.1132, 0.8234, 0.1507], ["La", 0.5478, 0.779, 0.1428], ["O", 0.8261, 0.0977, 0.2067], ["N", 0.3752, 0.3026, 0.2806], ["O", 0.5981, 0.401, 0.1184], ["O", 0.4125, 0.1839, 0.0634], ["La", 0.0454, 0.9396, 0.7909], ["O", 0.6571, 0.174, 0.9303], ["O", 0.0521, 0.4942, 0.8871], ["O", 0.3043, 0.9851, 0.1463], ["O", 0.5961, 0.6745, 0.6073], ["Y", 0.9178, 0.4584, 0.7077], ["O", 0.8275, 0.5878, 0.5678], ["O", 0.0843, 0.1746, 0.1971], ["Y", 0.0339, 0.4036, 0.0544], ["O", 0.3056, 0.5136, 0.6448], ["O", 0.065, 0.242, 0.9616], ["O", 0.9177, 0.0206, 0.9485], ["O", 0.8918, 0.8205, 0.7878], ["O", 0.3307, 0.0339, 0.4025]]}, "structure_after_r2scan": {"lattice_angstrom": [[12.202, 0.05, 0.37], [0.05, 11.717, 0.057], [0.37, 0.057, 11.743]], "sites_fractional": [["O", 0.2369, 0.4339, 0.1788], ["La", 0.6871, 0.2201, 0.1214], ["O", 0.5095, 0.0835, 0.7263], ["Y", 0.6942, 0.6727, 0.4196], ["La", 0.1446, 0.2203, 0.838], ["O", 0.6032, 0.1498, 0.2919], ["O", 0.9945, 0.407, 0.2569], ["La", 0.2081, 0.7053, 0.6302], ["O", 0.1792, 0.4708, 0.4296], ["O", 0.1526, 0.73, 0.8368], ["O", 0.4138, 0.8826, 0.9235], ["O", 0.9453, 0.7778, 0.9661], ["N", 0.6207, 0.9527, 0.1002], ["O", 0.8983, 0.3589, 0.505], ["La", 0.3284, 0.5736, 0.326], ["La", 0.15, 0.3858, 0.6087], ["O", 0.8343, 0.6307, 0.2952], ["O", 0.3688, 0.6432, 0.9432], ["La", 0.0036, 0.6046, 0.871], ["Y", 0.1939, 0.3103, 0.3241], ["N", 0.314, 0.7223, 0.4492], ["O", 0.3132, 0.7089, 0.1882], ["La", 0.4627, 0.8338, 0.498], ["La", 0.2504, 0.7879, 0.002], ["La", 0.7657, 0.8531, 0.9797], ["O", 0.6259, 0.699, 0.9996], ["O", 0.5466, 0.5475, 0.4026], ["Y", 0.1659, 0.0662, 0.5357], ["O", 0.0045, 0.0393, 0.6388], ["O", 0.7598, 0.8368, 0.4978], ["O", 0.7477, 0.377, 0.7796], ["O", 0.7924, 0.3713, 0.0133], ["La", 0.5305, 0.0411, 0.9546], ["La", 0.484, 0.5286, 0.6037], ["O", 0.3862, 0.7869, 0.6881], ["Y", 0.4394, 0.088, 0.2749], ["La", 0.428, 0.1619, 0.5451], ["O", 0.5326, 0.3335, 0.5598], ["O", 0.7613, 0.1585, 0.6948], ["La", 0.5936, 0.2787, 0.7486], ["La", 0.9795, 0.0367, 0.086], ["O", 0.0955, 0.2332, 0.4745], ["N", 0.1833, 0.0228, 0.9056], ["O", 0.0904, 0.9846, 0.3935], ["O", 0.5603, 0.0107, 0.4888], ["La", 0.8329, 0.4795, 0.1692], ["Y", 0.7748, 0.7256, 0.6725], ["O", 0.6779, 0.8573, 0.7882], ["N", 0.5161, 0.4731, 0.8025], ["O", 0.0461, 0.7345, 0.3674], ["La", 0.6812, 0.999, 0.6296], ["La", 0.8478, 0.2263, 0.8762], ["La", 0.2453, 0.0899, 0.0812], ["O", 0.1861, 0.9056, 0.6476], ["N", 0.2643, 0.1744, 0.6611], ["La", 0.9499, 0.8919, 0.4878], ["O", 0.8399, 0.0736, 0.4572], ["La", 0.5821, 0.3544, 0.3562], ["La", 0.9239, 0.2315, 0.3272], ["O", 0.2638, 0.2821, 0.9821], ["La", 0.4018, 0.3468, 0.1146], ["O", 0.0348, 0.5412, 0.6381], ["La", 0.3217, 0.9762, 0.7587], ["La", 0.2203, 0.8596, 0.3157], ["O", 0.8138, 0.5983, 0.804], ["La", 0.6706, 0.5011, 0.9238], ["La", 0.7163, 0.9751, 0.3045], ["Y", 0.9125, 0.1871, 0.5907], ["La", 0.5113, 0.7317, 0.8245], ["La", 0.9818, 0.5491, 0.4199], ["La", 0.3164, 0.482, 0.8659], ["O", 0.9804, 0.2977, 0.7276], ["O", 0.5879, 0.8027, 0.3256], ["O", 0.8548, 0.8848, 0.1764], ["O", 0.9944, 0.5528, 0.0667], ["La", 0.9779, 0.7414, 0.1721], ["O", 0.7645, 0.3354, 0.2817], ["O", 0.1176, 0.8847, 0.137], ["La", 0.5084, 0.7932, 0.1482], ["O", 0.8388, 0.1219, 0.1921], ["N", 0.3808, 0.2729, 0.3162], ["O", 0.5782, 0.3992, 0.1472], ["O", 0.4375, 0.155, 0.0927], ["La", 0.0274, 0.9114, 0.7983], ["O", 0.6446, 0.1979, 0.9266], ["O", 0.127, 0.4406, 0.8854], ["O", 0.3545, 0.9499, 0.1821], ["O", 0.5963, 0.6925, 0.6058], ["Y", 0.8672, 0.4573, 0.6633], ["O", 0.8119, 0.5906, 0.5418], ["O", 0.1171, 0.1992, 0.1967], ["Y", 0.0962, 0.3798, 0.0759], ["O", 0.2952, 0.5153, 0.6708], ["O", 0.0101, 0.2275, 0.99], ["O", 0.8845, 0.0206, 0.9218], ["O", 0.9383, 0.7994, 0.6704], ["O", 0.3348, 0.0144, 0.4363]]}, "run_times": ["r²SCAN and HSE06 on the channel's crystal in our DFT code (4 atoms): 11 s on 16 vCPUs (Intel Xeon).", "melt, quench and vibrations of the glass with PET-MAD, 6 runs (97 atoms): 1,640 to 1,784 s each on 4 vCPUs (AMD EPYC).", "r²SCAN relaxation of the glass in our DFT code, 6 runs (97 atoms): 188 to 955 s each on 16 vCPUs (AMD EPYC, Intel Xeon).", "levels of the glass in our DFT code, once with HSE06 and twice with dielectric-dependent PBE0, 6 runs (97 atoms): 416 to 800 s each on 16 vCPUs (AMD EPYC, Intel Xeon).", "melt and quench of the insulator on the channel with PET-MAD, 10 runs (274 atoms): 851 to 2,939 s each on 16 vCPUs (AMD EPYC, Intel Xeon).", "r²SCAN relaxation of the stack in our DFT code, 10 runs (364 atoms): 649 to 2,013 s each on 16 vCPUs (AMD EPYC, Intel Xeon)."]}